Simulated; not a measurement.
{"formula": "KNO3", "space_group": "Pnma", "property": "Seebeck coefficient against doping and temperature", "of": {"carriers": "holes"}, "method": {"name": "Boltzmann equation at a constant relaxation time, on r²SCAN's bands with spin–orbit coupling", "program": "The DFT code and BoltzTraP2 26.3.1", "known_error": "In our only tests with gaps over 1 eV in r²SCAN, on three oxides and TiCoSb, whose gaps reach 2.2 eV, it fell short of all 14 measured coefficients, typically by a third. Our checks add no k-points between the lines that a note describes, so a value can occasionally be off by several times what they show, above all where many bands cross near an edge, as in a supercell."}, "notes": ["Each mass is that of one parabolic band with as many holes and the same conductivity or Seebeck coefficient.", "The values without an axis are for grains of all orientations side by side.", "While one sign of carrier conducts, the coefficient depends on how the relaxation time changes with energy, and not on its length. The second set of values has scattering in proportion to the density of states, which in doped crystals missed measurements by more, nearly always falling short, and sometimes had the wrong sign.", "Doping only moves the Fermi level in the static crystal's bands, which is crude at 10²¹ per cm³. Phonon drag and polarons are left out, and whether the crystal can be so doped or so heated isn't calculated.", "The remaining notes are on the crystal's structure and ground state.", "The gap in r²SCAN is typically 20 to 30% too narrow, by our tests."], "caution": "Some of these results are doubtful; see the notes after them.", "values": {"net_doping_per_cm3": [1e+18, 1e+19, 1e+20, 1e+21], "seebeck_coefficient_microvolt_per_K": {"300 K": [775, 577, 379, 184], "600 K": [828, 630, 432, 232], "900 K": [848, 650, 451, 251]}, "seebeck_coefficient_with_scattering_by_density_of_states_microvolt_per_K": {"300 K": [740, 542, 344, 151], "600 K": [801, 603, 404, 206], "900 K": [829, 630, 432, 232]}, "seebeck_coefficient_by_axis_microvolt_per_K": {"a": {"300 K": [801, 603, 405, 214], "600 K": [869, 671, 472, 274], "900 K": [882, 684, 485, 285]}, "b": {"300 K": [774, 575, 377, 184], "600 K": [826, 627, 429, 229], "900 K": [844, 646, 447, 246]}, "c": {"300 K": [773, 575, 377, 180], "600 K": [825, 627, 428, 229], "900 K": [null, null, null, null]}}, "conductivity_over_relaxation_time_1e18_per_ohm_m_s": {"300 K": [0.0042, 0.042, 0.42, 4.1], "600 K": [0.0032, 0.032, 0.32, 3.0], "900 K": [0.0024, 0.024, 0.24, 2.3]}, "conductivity_over_relaxation_time_by_axis_1e18_per_ohm_m_s": {"a": {"300 K": [0.00066, 0.0066, 0.066, 0.67], "600 K": [0.00066, 0.0066, 0.066, 0.66], "900 K": [0.00059, 0.0059, 0.059, 0.58]}, "b": {"300 K": [0.0075, 0.075, 0.75, 7.1], "600 K": [0.0055, 0.055, 0.55, 5.2], "900 K": [0.0041, 0.041, 0.4, 3.8]}, "c": {"300 K": [0.0046, 0.046, 0.46, 4.4], "600 K": [0.0033, 0.033, 0.33, 3.2], "900 K": [null, null, null, null]}}, "fermi_level_below_the_valence_band_top_eV": {"300 K": [-0.18, -0.12, -0.06, 0.01], "600 K": [-0.4, -0.28, -0.16, -0.04], "900 K": [-0.65, -0.47, -0.29, -0.11]}, "conductivity_mass_in_electron_masses": {"300 K": [6.6, 6.6, 6.7, 6.9], "600 K": [8.9, 8.9, 8.9, 9.3], "900 K": [12, 12, 12, 13]}, "seebeck_mass_in_electron_masses": {"300 K": [8.8, 8.8, 8.8, 8.3], "600 K": [6.7, 6.7, 6.7, 6.3], "900 K": [5.2, 5.2, 5.2, 4.9]}, "highest_power_factor_over_relaxation_time_1e10_W_per_m_K2_s": {"300 K": 14, "600 K": 16, "900 K": 14}, "doping_at_that_power_factor_per_cm3": {"300 K": 1e+21, "600 K": 1e+21, "900 K": 1e+21}, "seebeck_coefficient_at_that_power_factor_microvolt_per_K": {"300 K": 184, "600 K": 232, "900 K": 251}, "gap_of_these_bands_eV": 3.51}, "structure": {"cell": {"a": 6.226, "b": 5.421, "c": 9.198}, "sites": [["K", "4c", 0.2457, 0.25, 0.0836], ["N", "4c", 0.0915, 0.25, 0.7462], ["O", "4c", 0.095, 0.25, 0.6099], ["O", "8d", 0.0917, 0.0496, 0.8144]], "relaxed_in": "r²SCAN", "starting_structure": "a measured one from the Crystallography Open Database"}, "ground_state": {"method": "r²SCAN", "program": "dft", "energy_above_hull_meV_per_atom": 0, "magnetic_order": "none"}, "notes_on_the_results": {"notes": ["The holes are so heavy that they may hop rather than move in bands, which the calculation assumes.", "The bands have a gap of 3.51 eV, against a gap of 3.51 eV without spin–orbit coupling.", "Within 0.3 eV of their top, the valence bands have maxima at Γ (one valley), at the zone-boundary point k = (0.5, 0, 0) (one valley, 0.01 eV lower), at the zone-boundary point k = (0, 0, 0.5) (one valley, 0.05 eV lower) and at the zone-boundary point k = (0.5, 0, 0.5) (one valley, 0.13 eV lower). Here k is in the reciprocal axes of the conventional cell. Valleys with a barrier of under 15 meV between them count as one. Where two bands cross, the interpolation can make the crossing look like a valley.", "The sums count the calculated bands' states within 1.2 eV of the band edges, with BoltzTraP2's limit on the Fermi function's argument (fd._FD_XMAX) set to 60. For the second set, our script finds the mean squared velocity at each energy in bins of 0.005 meV, on up to eight randomly shifted k-meshes.", "BoltzTraP2 interpolated the bands from 203 k-points that symmetry leaves distinct, and misses further points near the edges by about 1 meV. The crystal's lattice planes lie up to 9.2 Å apart, so each k-point near a band edge was put on a line of 12 across the zone, at right angles to those planes. As a check, the sums were repeated with lines of half as many, and with a Fourier series that is smoother from one line to the next, each time with other random shifts. That changes the given tables of Seebeck coefficients and conductivities by 5% or less, with a coefficient's size taken as at least 86 μV/K and at most 500. Any that it changes by over 5%, or doesn't give, is null, as is an axis's coefficient wherever its conductivity is. So is any mass or power factor that rests on one, or itself changes by over 10%, or whose best doping isn't settled.", "The highest power factor is sought among the dopings of 10¹⁷ to 10²¹ per cm³ that give the coefficient the carriers' own sign, and leave the Fermi level within 0.5 eV of the gap. At 300, 600 and 900 K it is still rising at one of those limits."]}, "run_times": {"this_property": ["r²SCAN+SOC single point with band energies, 2 runs (20 atoms, 36 k-points): 17 s (bands at 30 k-points) and 32 s (bands at 62 k-points) on 16 vCPUs (Intel Xeon).", "r²SCAN+SOC single point with band energies (20 atoms, 36 k-points, bands at 141 k-points): 97 s on 16 vCPUs (Intel Xeon).", "BoltzTraP2, band interpolation and Boltzmann transport, 3 runs (20 atoms, 8 bands): from 8 s (109 irreducible k-points) to 11 s (203 irreducible k-points) on 4 vCPUs (AMD EPYC), summing to 30 s.", "BoltzTraP2, band interpolation and search for valleys (20 atoms, 8 bands, 68 irreducible k-points): 2 s on 4 vCPUs (Intel Xeon).", "Together these used 41 vCPU-minutes."]}}